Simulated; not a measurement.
{"formula": "K3PmTb2Te6", "space_group": "C2/m", "property": "effective masses", "method": {"name": "r²SCAN+rVV10 without spin–orbit coupling or phonons, as the bare bands' conductivity masses, averaged over each edge's carriers at 300 K", "program": "Our DFT code and BoltzTraP2 26.3.1", "known_error": "We have no test with 4f electrons in the core, and in our tests against HSE06 with spin–orbit coupling, r²SCAN's mean masses were 8% off for the electrons of 12 semiconductors and 13% off for the holes of nine, which were mostly too light."}, "notes": ["A carrier's mass is the harmonic mean over directions.", "The distance to the next band is the least at one k-point, among the states within 0.1 eV of the edge.", "Spin–orbit coupling on its heavy atoms can change the masses markedly.", "Real 4f levels, which are left out, can lie within the gap, and then take the place of a band edge.", "Coordinates of k are in the reciprocal axes of the conventional cell.", "The remaining notes are on the crystal's structure and ground state.", "Pm and Tb are calculated as trivalent, with their 4f electrons held in the core, so those moments and levels are left out. Their PAW files are pslibrary's, regenerated with an added f projector that was set by agreement with VASP.", "The gap in r²SCAN+rVV10 is typically 20 to 30% too narrow, by our tests.", "With spin–orbit coupling a gap in r²SCAN+rVV10 is usually too narrow, so it needn't be nearer the real one than the gap without.", "The ground state's values with spin–orbit coupling are our DFT code's without it, plus the changes that VASP finds in r²SCAN, since our DFT code can't add it with our PAW files that hold 4f electrons in the core."], "caution": "Some of these results are doubtful; see the notes after them.", "structure": {"cell": {"a": 7.79, "b": 13.493, "c": 8.511, "beta": 107.77}, "sites": [["K", "2a", 0, 0, 0], ["K", "4g", 0, 0.3351, 0], ["Pm", "2d", 0, 0.5, 0.5], ["Tb", "4h", 0, 0.1669, 0.5], ["Te", "4i", 0.2327, 0, 0.7135], ["Te", "8j", 0.2406, 0.3308, 0.7141]], "relaxed_in": "r²SCAN+rVV10", "starting_structure": "a calculated one from the Alexandria database"}, "values": {"electron_mass_mₑ": 0.48, "electron_masses_by_direction_mₑ": {"along b": 0.41, "along a": 0.41, "normal to the ab plane": 0.72}, "electron_density_of_states_mass_mₑ": 1.3, "effective_density_of_conduction_states_at_300_K_per_cm3": 3.8e+19, "conduction_bottom_at": "zone-boundary point k = (0, 1, 0)", "distance_to_the_next_conduction_band_eV": 0.23, "hole_mass_mₑ": 0.52, "hole_masses_by_direction_mₑ": {"along b": 0.38, "along a": 0.38, "normal to the ab plane": 2.1}, "hole_density_of_states_mass_mₑ": 1.0, "effective_density_of_valence_states_at_300_K_per_cm3": 2.5e+19, "valence_top_at": "Γ", "distance_to_the_next_valence_band_eV": 0.0}, "ground_state": {"method": "r²SCAN+rVV10", "program": "our DFT code", "energy_above_hull_meV_per_atom": 1, "magnetic_order_without_4f_moments": "none"}, "notes_on_the_results": {"notes": ["Two bands meet at the valence top, to within 5 meV.", "HSE06 puts the conduction bottom at zone-boundary point k = (0.5, 0.5, −0.5), so the electrons' masses may differ from these.", "The remaining notes are on the crystal's structure and ground state.", "The ground state's band edges weren't searched for again with spin–orbit coupling, so its gap with that may be too wide."]}, "run_times": {"this_property": ["Our DFT code, r²SCAN+rVV10 single point with band energies, 6 runs (12 atoms, 3×3×3 k-mesh): from 9 s (bands at 46 k-points) to 44 s (bands at 320 k-points) on 16 vCPUs (Intel Xeon), summing to 2.8 min.", "BoltzTraP2, band interpolation and Boltzmann transport (12 atoms, 6 bands, 729 irreducible k-points): 24 s on 4 vCPUs (Intel Xeon).", "Together these used 46 vCPU-minutes."]}}